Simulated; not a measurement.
{"formula": "K2Ga2O(BO3)2", "space_group": "P321", "property": "orbital make-up of the electronic states", "method": {"name": "r²SCAN, with Löwdin's projections of the states", "program": "our DFT code", "known_error": "In our tests on 61 crystals, our DFT code and VASP agreed within 0.05 eV on a centre and 1 point on a share nine times in ten, but another choice of orbitals often changes a share by 10 to 60% of itself, and typically moves a centre by 0.1 eV, or by 0.3 for an early metal's d and 0.7 for a metal's p."}, "notes": ["Our DFT code projects the states on free atoms' orbitals, made orthogonal by Löwdin's method, and our own script averages over energy, so counts and shares are approximate.", "A shell's centre is the mean energy of the middle 80% of its filled states, over all its element's atoms, and its marks are the means around their 10% and 90% points. Its count includes its share of the bonds, so a formally empty shell has one too.", "What a shell has below the lowest energy that is counted, as in the 2s bands of N, O and F, is left out, so its count can be short.", "Energies are from the valence-band top, and states are counted down to −12 eV, or −17 for K 3p and Ga 4s. A shell may have gaps between its marks, so its centre is a mean and needn't be a level. Weight in a distant band can pull a mark far out, and the centre too.", "The shares of the highest filled and the lowest empty state are means over any states that are degenerate with them. Those within 0.3 eV can differ, since a flatter band nearby can outweigh that state.", "The remaining notes are on the crystal's structure and ground state.", "The gap in r²SCAN is typically 20 to 30% too narrow, by our tests."], "caution": "Some of these results are doubtful; see the notes after them.", "values": {"filled_shells": {"K 3p": {"electrons_per_atom": 6.0, "centre_eV": -11.13, "lower_mark_eV": -11.3, "upper_mark_eV": -10.9}, "Ga 4s": {"electrons_per_atom": 0.5, "centre_eV": -6.17, "lower_mark_eV": -7.2, "upper_mark_eV": -2.6}, "Ga 4p": {"electrons_per_atom": 0.8, "centre_eV": -3.55, "lower_mark_eV": -5.8, "upper_mark_eV": -1.1}, "B 2p": {"electrons_per_atom": 1.0, "centre_eV": -3.97, "lower_mark_eV": -5.7, "upper_mark_eV": -2.6}, "O 2p": {"electrons_per_atom": 5.0, "centre_eV": -2.22, "lower_mark_eV": -5.7, "upper_mark_eV": -0.3}}, "shares_within_0.3_eV_of_the_valence_band_top_percent": {"O 2p": 96, "Ga 4p": 1, "the rest": 3}, "shares_within_0.3_eV_of_the_conduction_band_bottom_percent": {"Ga 4s": 10, "O 2p": 6, "Ga 4p": 1, "the rest": 83}, "shares_of_the_highest_filled_state_percent": {"O 2p": 97, "the rest": 3}, "shares_of_the_lowest_empty_state_percent": {"Ga 4s": 10, "O 2p": 4, "the rest": 86}}, "structure": {"cell": {"a": 8.569, "c": 8.721}, "sites": [["K", "3e", 0.3518, 0, 0], ["K", "3f", 0.3208, 0, 0.5], ["Ga", "2c", 0, 0, 0.2054], ["Ga", "2d", "1/3", "2/3", 0.2723], ["Ga", "2d", "1/3", "2/3", 0.6849], ["B", "6g", -0.0002, 0.6647, 0.7571], ["O", "1a", 0, 0, 0], ["O", "2d", "1/3", "2/3", 0.4785], ["O", "6g", 0.0741, 0.8446, 0.7229], ["O", "6g", 0.1022, 0.5824, 0.7531], ["O", "6g", 0.1792, 0.7425, 0.2029]], "relaxed_in": "r²SCAN", "starting_structure": "a measured one from the Crystallography Open Database"}, "ground_state": {"method": "r²SCAN", "program": "our DFT code", "energy_above_hull_meV_per_atom": 0, "magnetic_order": "none"}, "notes_on_the_results": {"notes": ["The highest energy at which K 3p holds most of the states is −10.92 eV, and the next band begins 3.55 eV above that.", "The rest of the states lies in shells that aren't named, such as most elements' outer s, or in no orbital, as between the atoms. At the conduction-band bottom it is so large that the named shells are a poor description. Most metals' empty p shells aren't projected on, so their neighbours' counts and shares take in part of that weight."]}, "run_times": {"this_property": ["Our DFT code, r²SCAN single point with density of states (39 atoms, 48 k-points, 448-point k-mesh for the density of states): 77 s on 16 vCPUs (AMD EPYC)."]}}